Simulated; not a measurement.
{"formula": "C18H10F4", "space_group": "P-1", "property": "electric field gradients and quadrupole couplings", "method": {"name": "r²SCAN+rVV10", "program": "dft", "known_error": "In our tests on 74 crystals, 83 quadrupole couplings of various elements lay typically 10% from the measured ones, and within 25% four times in five, though small ones can be far off."}, "notes": ["The gradients are for atoms at rest. Vzz is the tensor's principal value of largest size. A coupling is the size of eQVzz/h, for the isotope's tabulated quadrupole moment Q (Stone, IAEA, INDC(NDS)-0833, 2021). A site's number counts its element's sites in the structure's order.", "Our tests had no ²H. Where water or a CH₃, NH₃ or NH₄ group turns, a measured coupling is an average, and can be far smaller.", "The remaining notes are on the crystal's structure and ground state.", "In a crystal of molecules, the gap in r²SCAN+rVV10 was typically 35 to 45% narrower than by G₀W₀ in our tests."], "caution": "Some of these results are doubtful; see the notes after them.", "structure": {"cell": {"a": 3.645, "b": 6.156, "c": 14.08, "alpha": 96.59, "beta": 90.4, "gamma": 98.26}, "sites": [["C", "2i", 0.0524, 0.3152, 0.2481], ["C", "2i", 0.0562, 0.0504, 0.1016], ["C", "2i", 0.1056, 0.3755, 0.3457], ["C", "2i", 0.1097, 0.1062, 0.2057], ["C", "2i", 0.1108, 0.1554, 0.9418], ["C", "2i", 0.1679, 0.2072, 0.0391], ["C", "2i", 0.2181, 0.223, 0.4002], ["C", "2i", 0.2233, 0.9572, 0.2638], ["C", "2i", 0.2793, 0.0151, 0.3615], ["H", "2i", 0.054, 0.5347, 0.3796], ["H", "2i", 0.0452, 0.5701, 0.7956], ["H", "2i", 0.3095, 0.3694, 0.0665], ["H", "2i", 0.2793, 0.7969, 0.2323], ["H", "2i", 0.375, 0.9035, 0.407], ["F", "2i", 0.2716, 0.2795, 0.4956], ["F", "2i", 0.2407, 0.3139, 0.8858]], "relaxed_in": "r²SCAN+rVV10", "starting_structure": "a measured one from the Crystallography Open Database"}, "values": {"sites": {"C1": {"Vzz_1e21_V_per_m2": 2.82, "asymmetry": 0.05}, "C2": {"Vzz_1e21_V_per_m2": 2.01, "asymmetry": 0.19}, "C3": {"Vzz_1e21_V_per_m2": 2.33, "asymmetry": 0.2}, "C4": {"Vzz_1e21_V_per_m2": 1.96, "asymmetry": 0.71}, "C5": {"Vzz_1e21_V_per_m2": 4.44, "asymmetry": 0.85}, "C6": {"Vzz_1e21_V_per_m2": 2.07, "asymmetry": 0.04}, "C7": {"Vzz_1e21_V_per_m2": -4.53, "asymmetry": 0.85}, "C8": {"Vzz_1e21_V_per_m2": 2.85, "asymmetry": 0.05}, "C9": {"Vzz_1e21_V_per_m2": 2.33, "asymmetry": 0.2}, "H1": {"Vzz_1e21_V_per_m2": 2.89, "asymmetry": 0.06, "Vzz_axis": "towards a neighbouring C", "isotope": "2H", "quadrupole_coupling_size_MHz": 0.2, "highest_NQR_line_MHz": 0.153}, "H2": {"Vzz_1e21_V_per_m2": 2.86, "asymmetry": 0.07, "Vzz_axis": "towards a neighbouring C", "isotope": "2H", "quadrupole_coupling_size_MHz": 0.198, "highest_NQR_line_MHz": 0.152}, "H3": {"Vzz_1e21_V_per_m2": 2.85, "asymmetry": 0.08, "Vzz_axis": "towards a neighbouring C", "isotope": "2H", "quadrupole_coupling_size_MHz": 0.197, "highest_NQR_line_MHz": 0.152}, "H4": {"Vzz_1e21_V_per_m2": 2.89, "asymmetry": 0.07, "Vzz_axis": "towards a neighbouring C", "isotope": "2H", "quadrupole_coupling_size_MHz": 0.2, "highest_NQR_line_MHz": 0.153}, "H5": {"Vzz_1e21_V_per_m2": 2.87, "asymmetry": 0.07, "Vzz_axis": "towards a neighbouring C", "isotope": "2H", "quadrupole_coupling_size_MHz": 0.198, "highest_NQR_line_MHz": 0.152}, "F1": {"Vzz_1e21_V_per_m2": 27.1, "asymmetry": 0.18}, "F2": {"Vzz_1e21_V_per_m2": 27.4, "asymmetry": 0.16}}}, "ground_state": {"method": "r²SCAN+rVV10", "program": "dft", "energy_above_hull_meV_per_atom": 233, "magnetic_order": "none"}, "notes_on_the_results": {"notes": ["Where the asymmetry is near 1, Vzz's sign and axis say little.", "The remaining notes are on the crystal's structure and ground state.", "Its volume ends 7% smaller than in the measured structure from which it began. The calculation leaves out thermal and zero-point expansion."]}, "run_times": {"this_property": ["r²SCAN+rVV10 single point with electric field gradients (32 atoms, 140 k-points): 11 s on 16 vCPUs (AMD EPYC)."]}}